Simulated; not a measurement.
{"formula": "Ti2Pt2SnSi", "space_group": "Pm", "property": "orbital make-up of the electronic states", "method": {"name": "r²SCAN, with Löwdin's projections of the states", "program": "our DFT code", "known_error": "In our tests on 61 crystals, our DFT code and VASP agreed within 0.05 eV on a centre and 1 point on a share nine times in ten, but another choice of orbitals often changes a share by 10 to 60% of itself, and typically moves a centre by 0.1 eV, or by 0.3 for an early metal's d and 0.7 for a metal's p."}, "notes": ["Our DFT code projects the states on free atoms' orbitals, made orthogonal by Löwdin's method, and our own script averages over energy, so counts and shares are approximate.", "A shell's centre is the mean energy of the middle 80% of its filled states, over all its element's atoms, and its marks are the means around their 10% and 90% points. Its count includes its share of the bonds, so a formally empty shell has one too.", "Energies are from the valence-band top, and states are counted down to −12 eV, or −17 for Ti 3d, Sn 5s, Sn 5p and Si 3p. A shell may have gaps between its marks, so its centre is a mean and needn't be a level. Weight in a distant band can pull a mark far out, and the centre too.", "The shares of the highest filled and the lowest empty state are means over any states that are degenerate with them. Those within 0.3 eV can differ, since a flatter band nearby can outweigh that state.", "The rest of the states lies in shells that aren't named, such as most elements' outer s, or in no orbital, as between the atoms. Most metals' empty p shells aren't projected on, so their neighbours' counts and shares take in part of that weight.", "These states are calculated without spin–orbit coupling, which would split Pt 5d and Sn 5p.", "The remaining notes are on the crystal's structure and ground state.", "In an intermetallic compound, boride, carbide or silicide of a transition metal, the gap in r²SCAN can be too wide as well as too narrow.", "With spin–orbit coupling a gap in r²SCAN is usually too narrow, so it needn't be nearer the real one than the gap without."], "caution": "The crystal's structure or ground state is in some doubt; see the notes after the results.", "structure": {"cell": {"a": 10.441, "b": 4.257, "c": 10.469, "beta": 109.44}, "sites": [["Ti", "1a", 0, 0, 0], ["Ti", "1a", 0.2426, 0, 0.7536], ["Ti", "1a", 0.4903, 0, 0.4848], ["Ti", "1a", 0.751, 0, 0.2467], ["Ti", "1b", 0.1201, 0.5, 0.3632], ["Ti", "1b", 0.3687, 0.5, 0.1199], ["Ti", "1b", 0.627, 0.5, 0.8765], ["Ti", "1b", 0.8658, 0.5, 0.6202], ["Pt", "1a", 0.239, 0, 0.9987], ["Pt", "1a", 0.4962, 0, 0.7466], ["Pt", "1a", 0.7326, 0, 0.4838], ["Pt", "1a", 0.9999, 0, 0.2391], ["Pt", "1b", 0.1178, 0.5, 0.6361], ["Pt", "1b", 0.3673, 0.5, 0.357], ["Pt", "1b", 0.635, 0.5, 0.1321], ["Pt", "1b", 0.882, 0.5, 0.8826], ["Sn", "1a", 0.4977, 0, -0.0001], ["Sn", "1a", 0.7478, 0, 0.7452], ["Sn", "1a", 0.9951, 0, 0.4955], ["Sn", "1b", 0.3669, 0.5, 0.6165], ["Si", "1a", 0.2455, 0, 0.243], ["Si", "1b", 0.1203, 0.5, 0.8757], ["Si", "1b", 0.619, 0.5, 0.3671], ["Si", "1b", 0.875, 0.5, 0.1223]], "relaxed_in": "r²SCAN", "starting_structure": "a calculated one from the Open Quantum Materials Database"}, "values": {"filled_shells": {"Ti 3d": {"electrons_per_atom": 2.8, "centre_eV": -1.84, "lower_mark_eV": -5.3, "upper_mark_eV": -0.3}, "Pt 5d": {"electrons_per_atom": 8.8, "centre_eV": -4.22, "lower_mark_eV": -5.5, "upper_mark_eV": -2.8}, "Sn 5s": {"electrons_per_atom": 1.4, "centre_eV": -7.74, "lower_mark_eV": -9.4, "upper_mark_eV": -2.6}, "Sn 5p": {"electrons_per_atom": 3.1, "centre_eV": -2.9, "lower_mark_eV": -5.6, "upper_mark_eV": -0.6}, "Si 3p": {"electrons_per_atom": 3.1, "centre_eV": -3.07, "lower_mark_eV": -5.7, "upper_mark_eV": -0.6}}, "shares_within_0.3_eV_of_the_valence_band_top_percent": {"Ti 3d": 77, "Sn 5p": 9, "Si 3p": 4, "Pt 5d": 3, "the rest": 7}, "shares_within_0.3_eV_of_the_conduction_band_bottom_percent": {"Ti 3d": 79, "Pt 5d": 10, "Sn 5p": 4, "Si 3p": 4, "the rest": 3}, "shares_of_the_highest_filled_state_percent": {"Ti 3d": 86, "Sn 5p": 5, "Pt 5d": 1, "the rest": 7}, "shares_of_the_lowest_empty_state_percent": {"Ti 3d": 96, "the rest": 2}}, "ground_state": {"method": "r²SCAN", "program": "our DFT code", "energy_above_hull_meV_per_atom": 27, "magnetic_order": "none"}, "notes_on_the_results": {"notes": ["The remaining notes are on the crystal's structure and ground state.", "The ground state's band edges weren't searched for again with spin–orbit coupling, so its gap with that may be too wide."]}, "run_times": {"this_property": ["Our DFT code, r²SCAN single point with density of states (24 atoms, 54 k-points, 468-point k-mesh for the density of states): 4.2 min on 16 vCPUs (AMD EPYC)."]}}